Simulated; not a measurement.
{"formula": "CaPtSi2", "space_group": "Cmcm", "property": "orbital make-up of the electronic states", "method": {"name": "r²SCAN, with Löwdin's projections of the states", "program": "our DFT code", "known_error": "In our tests on 61 crystals, our DFT code and VASP agreed within 0.05 eV on a centre and 1 point on a share nine times in ten, but another choice of orbitals often changes a share by 10 to 60% of itself, and typically moves a centre by 0.1 eV, or by 0.3 for an early metal's d and 0.7 for a metal's p."}, "notes": ["Our DFT code projects the states on free atoms' orbitals, made orthogonal by Löwdin's method, and our own script averages over energy, so counts and shares are approximate.", "A shell's centre is the mean energy of the middle 80% of its filled states, over all its element's atoms, and its marks are the means around their 10% and 90% points. Its count includes its share of the bonds, so a formally empty shell has one too.", "Energies are from the Fermi level, and states are counted down to −12 eV, or −17 for Si 3p. A shell may have gaps between its marks, so its centre is a mean and needn't be a level. Weight in a distant band can pull a mark far out, and the centre too.", "Densities of states are of both spins, and are converged to about 5%, except beside narrow peaks and in dips. Those at the Fermi level are averaged over about 0.1 eV, so beside a steep edge they take in its tail.", "The rest of the states lies in shells that aren't named, such as most elements' outer s, or in no orbital, as between the atoms. Most metals' empty p shells aren't projected on, so their neighbours' counts and shares take in part of that weight.", "The empty d shell of Ca is projected on for the shares, and not for the counts.", "The d shell of Ca is wide enough to take in part of the neighbours' states, so its weight at the Fermi level can be too high.", "These states are calculated without spin–orbit coupling, which would split Pt 5d."], "caution": "The crystal's structure or ground state is in some doubt; see the notes after the results.", "values": {"filled_shells": {"Pt 5d": {"electrons_per_atom": 9.0, "centre_eV": -4.41, "lower_mark_eV": -6.3, "upper_mark_eV": -2.3}, "Si 3p": {"electrons_per_atom": 3.1, "centre_eV": -3.53, "lower_mark_eV": -7.4, "upper_mark_eV": -0.8}}, "states_at_the_fermi_level_per_eV_per_atom": 0.29, "mean_states_per_eV_per_atom_in_ranges_from_the_fermi_level": {"−1.5 to 0 eV": 0.41, "−0.3 to 0 eV": 0.27, "0 to 0.3 eV": 0.27, "0 to 1.5 eV": 0.27}, "shares_at_the_fermi_level_percent": {"Si 3p": 48, "Ca 3d": 20, "Pt 5d": 15, "the rest": 18}, "states_at_the_fermi_level_per_eV_per_atom_of_its_element": {"Ca 3d": 0.23, "Pt 5d": 0.18, "Si 3p": 0.28}}, "structure": {"cell": {"a": 4.342, "b": 15.502, "c": 8.625}, "sites": [["Ca", "4a", 0, 0, 0], ["Ca", "4c", 0, 0.199, 0.25], ["Pt", "8f", 0, 0.3507, 0.4994], ["Si", "4c", 0, 0.4179, 0.25], ["Si", "4c", 0, 0.5695, 0.25], ["Si", "8f", 0, 0.1955, 0.6052]], "relaxed_in": "r²SCAN", "starting_structure": "a calculated one from the Alexandria database"}, "ground_state": {"method": "r²SCAN", "program": "our DFT code", "energy_above_hull_meV_per_atom": 29, "magnetic_order": "none"}, "notes_on_the_results": {"notes": ["Within 1.5 eV of the Fermi level the density of states, per eV and atom and averaged over about 0.1 eV, is highest (0.58) at the lower end of that range. Within 1.5 eV of the Fermi level it is lowest (0.25) at +0.25 eV.", "The remaining notes are on the crystal's structure and ground state.", "Another structure of this formula, one from OQMD in space group Cmcm too but with its atoms arranged differently, lies 19 meV per atom below the crystal."]}, "run_times": {"this_property": ["Our DFT code, r²SCAN single point with density of states, 2 runs (16 atoms, 324 k-points, 2,048-point k-mesh for the density of states): 45 to 52 s each on 16 vCPUs (AMD EPYC).", "Of these, the runs added for the analysis of the shells (methods run: r²SCAN) used 12 vCPU-minutes.", "Of these, the runs added for the analysis of the Fermi level (methods run: r²SCAN) used 14 vCPU-minutes.", "A calculation may also rest on runs that weren't added for it."]}}